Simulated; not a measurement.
{"formula": "Ba4PtSn", "space_group": "C2/c", "property": "Bader charges", "method": {"name": "r²SCAN, with Bader's analysis of the density", "program": "our DFT code", "known_error": "In our tests on over 100 crystals, our DFT code's and VASP's mean charges of an element differed by 0.01 e in the median, and by about 0.3 e at most, in perchlorates, where our DFT code's match a calculation with all the electrons."}, "notes": ["Sites are numbered by element in the order of the structure's list, and are given only where an element's atoms differ by 0.05 e or more.", "A Bader charge is not an oxidation state: in a salt it's usually smaller, and in an alloy it also counts how the atoms share the space.", "Our own script averages the atoms' charges, and gives any maximum of the density on a bond between two like atoms of a non-metal or metalloid to those atoms.", "The values leave out spin–orbit coupling."], "caution": "Some of these results are doubtful; see the notes after them.", "structure": {"cell": {"a": 10.513, "b": 15.455, "c": 7.751, "beta": 124.56}, "sites": [["Ba", "8f", 0.116, 0.1781, 0.088], ["Ba", "8f", 0.2203, 0.4469, 0.2868], ["Pt", "4e", 0, 0.0021, 0.25], ["Sn", "4e", 0, 0.6343, 0.25]], "relaxed_in": "r²SCAN", "starting_structure": "a calculated one from the Alexandria database"}, "values": {"mean_charges_e": null}, "ground_state": {"method": "r²SCAN", "program": "our DFT code", "energy_above_hull_meV_per_atom": 103, "magnetic_order": "ferromagnetic", "kind_of_order_is_decided_in_this_method": false}, "notes_on_the_results": {"notes": ["A run for this analysis departs from the ground state's: a moment differs by 0.40 μB. So one of the two isn't converged, or they are in different states. For that reason its figures, which follow, don't count as the crystal's values.", "Bader charges, in e, as each element's mean: Ba +0.97, Pt −1.73 and Sn −2.15.", "Where an element's atoms differ, their charges by site are: Ba1 +0.94 and Ba2 +1.00.", "The atoms' regions have mean volumes, in Å³, of: Ba 38.8, Pt 40.2 and Sn 63.9.", "The remaining notes are on the crystal's structure and ground state.", "The magnetic order is undecided, since no order with opposed spins was tried. DFT often gives a metal weak moments that the real one lacks, so this one's may not be real."]}, "run_times": {"this_property": ["Our DFT code, r²SCAN single point with Bader charges (12 atoms, 192 k-points, spin-polarised): 2.9 min on 16 vCPUs (AMD EPYC)."]}}